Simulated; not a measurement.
{"formula": "TiS3", "space_group": "Cmcm", "property": "shifts of the vibrations at Γ with pressure", "method": {"name": "harmonic modes at Γ, from force constants by displacements in r²SCAN+rVV10, in cells with 1% less and more volume, with the shape and atoms relaxed", "program": "The DFT code, with our own scripts for the modes and their slopes", "known_error": "In our tests on 14 insulators without moments, half of 62 measured slopes, all under 10 cm⁻¹ per GPa, were met within 0.4, and nine in ten within 1.1."}, "notes": ["A Grüneisen parameter is −d ln ν/d ln V, and a slope is that times the frequency over the bulk modulus, both at zero pressure and 0 K.", "In our tests, two codes' Grüneisen parameters differed by up to 0.15 for lines above 170 cm⁻¹, and mostly by up to 0.4 for those from 90 to 150, and none under 90 was compared. For a line near 90 cm⁻¹ that pressure softens fast, they were −5.9 and −4.4.", "Polar modes are taken at their transverse frequencies.", "Wavevectors q are in the reciprocal axes of the conventional cell. After ≡ comes the shortest equivalent one."], "caution": "Some of these results are doubtful; see the notes after them.", "structure": {"cell": {"a": 4.993, "b": 17.749, "c": 3.404}, "sites": [["Ti", "4c", 0, 0.175, 0.25], ["S", "4c", 0, 0.7253, 0.25], ["S", "8g", 0.204, 0.9095, 0.25]], "relaxed_in": "r²SCAN+rVV10", "starting_structure": "a calculated one from the Alexandria database"}, "values": {"highest_mode_slope_cm-1_per_GPa": -0.6, "highest_mode_gruneisen_parameter": -0.04, "least_gruneisen_parameter_of_modes_from_50_cm-1": -0.13, "modes": [{"frequency_cm-1": 70, "symmetry": "B1g", "allowed_in": "Raman", "gruneisen_parameter": -0.1, "slope_cm-1_per_GPa": -0.1, "kinetic_energy_and_motion": "S 95%; shifts S₂ groups"}, {"frequency_cm-1": 83, "symmetry": "B2g", "allowed_in": "Raman", "gruneisen_parameter": 0.7, "slope_cm-1_per_GPa": 1.6, "kinetic_energy_and_motion": "S 100%; turns S₂ groups"}, {"frequency_cm-1": 93, "symmetry": "Au", "allowed_in": "neither Raman nor infrared", "gruneisen_parameter": 2.8, "slope_cm-1_per_GPa": 7.1, "kinetic_energy_and_motion": "S 100%; turns S₂ groups"}, {"frequency_cm-1": 114, "symmetry": "B1g", "allowed_in": "Raman", "gruneisen_parameter": 1.0, "slope_cm-1_per_GPa": 3.1, "kinetic_energy_and_motion": "S 60%, Ti 40%"}, {"frequency_cm-1": 119, "symmetry": "B3g", "allowed_in": "Raman", "gruneisen_parameter": 1.2, "slope_cm-1_per_GPa": 4.1, "kinetic_energy_and_motion": "S 70%, Ti 30%; shifts S₂ groups"}, {"frequency_cm-1": 120, "symmetry": "B3u", "allowed_in": "infrared", "gruneisen_parameter": 2.1, "slope_cm-1_per_GPa": 7.0, "kinetic_energy_and_motion": "S 92%; turns S₂ groups"}, {"frequency_cm-1": 177, "symmetry": "Ag", "allowed_in": "Raman", "gruneisen_parameter": 1.63, "slope_cm-1_per_GPa": 7.9, "kinetic_energy_and_motion": "S 71%, Ti 29%; shifts S₂ groups"}, {"frequency_cm-1": 211, "symmetry": "B3u", "allowed_in": "infrared", "gruneisen_parameter": 1.46, "slope_cm-1_per_GPa": 8.4, "kinetic_energy_and_motion": "S 98%; stretches Ti–S"}, {"frequency_cm-1": 215, "symmetry": "B1u", "allowed_in": "infrared", "gruneisen_parameter": 0.4, "slope_cm-1_per_GPa": 2.4, "kinetic_energy_and_motion": "S 99%"}, {"frequency_cm-1": 222, "symmetry": "B3g", "allowed_in": "Raman", "gruneisen_parameter": 0.13, "slope_cm-1_per_GPa": 0.8, "kinetic_energy_and_motion": "S 98%"}, {"frequency_cm-1": 269, "symmetry": "B3g", "allowed_in": "Raman", "gruneisen_parameter": 0.75, "slope_cm-1_per_GPa": 5.5, "kinetic_energy_and_motion": "Ti 68%, S 32%; stretches Ti–S"}, {"frequency_cm-1": 273, "symmetry": "B1u", "allowed_in": "infrared", "gruneisen_parameter": 0.59, "slope_cm-1_per_GPa": 4.4, "kinetic_energy_and_motion": "Ti 66%, S 34%; stretches Ti–S"}, {"frequency_cm-1": 297, "symmetry": "B1g", "allowed_in": "Raman", "gruneisen_parameter": 0.36, "slope_cm-1_per_GPa": 2.9, "kinetic_energy_and_motion": "S 82%, Ti 18%"}, {"frequency_cm-1": 299, "symmetry": "B2u", "allowed_in": "infrared", "gruneisen_parameter": 0.3, "slope_cm-1_per_GPa": 2.4, "kinetic_energy_and_motion": "S 85%"}, {"frequency_cm-1": 301, "symmetry": "B1g", "allowed_in": "Raman", "gruneisen_parameter": 1.1, "slope_cm-1_per_GPa": 9.0, "kinetic_energy_and_motion": "S 63%, Ti 37%; stretches Ti–S"}, {"frequency_cm-1": 305, "symmetry": "Ag", "allowed_in": "Raman", "gruneisen_parameter": 0.34, "slope_cm-1_per_GPa": 2.9, "kinetic_energy_and_motion": "S 80%, Ti 20%"}, {"frequency_cm-1": 331, "symmetry": "B3u", "allowed_in": "infrared", "gruneisen_parameter": 0.83, "slope_cm-1_per_GPa": 7.5, "kinetic_energy_and_motion": "Ti 57%, S 43%; stretches Ti–S"}, {"frequency_cm-1": 371, "symmetry": "Ag", "allowed_in": "Raman", "gruneisen_parameter": 0.39, "slope_cm-1_per_GPa": 4.0, "kinetic_energy_and_motion": "S 51%, Ti 49%; stretches Ti–S"}, {"frequency_cm-1": 401, "symmetry": "B2u", "allowed_in": "infrared", "gruneisen_parameter": 0.3, "slope_cm-1_per_GPa": 3.3, "kinetic_energy_and_motion": "S 50%, Ti 50%; stretches Ti–S"}, {"frequency_cm-1": 561, "symmetry": "B2u", "allowed_in": "infrared", "gruneisen_parameter": -0.13, "slope_cm-1_per_GPa": -1.9, "kinetic_energy_and_motion": "S 98%; stretches S–S"}, {"frequency_cm-1": 569, "symmetry": "Ag", "allowed_in": "Raman", "gruneisen_parameter": -0.04, "slope_cm-1_per_GPa": -0.6, "kinetic_energy_and_motion": "S 98%; stretches S–S"}], "bulk_modulus_GPa": 37, "percent_change_of_axes_for_1_percent_of_volume": {"a": 0.26, "b": 0.63, "c": 0.12}}, "ground_state": {"method": "r²SCAN+rVV10", "program": "dft", "energy_above_hull_meV_per_atom": 5, "magnetic_order": "none"}, "notes_on_the_results": {"notes": ["Its harmonic spectrum, by frozen waves, has a mode of 21i cm⁻¹ at the zone-boundary point q = (1, 0, 0) ≡ (0, 1, 0), so the crystal may distort at 0 K, and all of this is for the undistorted structure.", "The remaining notes are on the crystal's structure and ground state.", "The crystal lies 5 meV per atom above another structure of this formula, a measured one (COD 1520546) in space group P2_1/m.", "In r²SCAN+rVV10, a gap as narrow as this crystal's is often half the real one, or less."]}, "run_times": {"this_property": ["r²SCAN+rVV10 relaxation in a fixed cell, 6 runs (8 atoms, 288 k-points): from 5 s (1 step) to 11 s (5 steps) on 16 vCPUs (AMD EPYC), summing to 46 s.", "r²SCAN+rVV10 finite-difference Γ-point phonons with their ground state, 3 runs (8 atoms, 288 k-points): 50 to 81 s each on 16 vCPUs, summing to 3.1 min.", "Together these used 61 vCPU-minutes."]}}